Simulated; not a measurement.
{"formula": "Th3Au4", "space_group": "R-3", "property": "electric field gradients and quadrupole couplings", "method": {"name": "r²SCAN", "program": "dft", "known_error": "These runs use's own PAW data, which differ from the ground state's."}, "notes": ["The gradients are for atoms at rest. Vzz is the tensor's principal value of largest size. A coupling is the size of eQVzz/h, for the isotope's tabulated quadrupole moment Q (Stone, IAEA, INDC(NDS)-0833, 2021). A site's number counts its element's sites in the structure's order.", "Spin–orbit coupling is left out, which can move the gradients at and beside Th and Au. In our tests it moved some heavy elements' by next to nothing, and Bi's in Bi₂Se₃ by over half.", "We haven't compared a gradient at Th with measurement, so the known error doesn't cover it."], "caution": "Some of these results are doubtful; see the notes after them.", "values": {"sites": {"Th": {"Vzz_1e21_V_per_m2": 19.2, "asymmetry": 0.1, "isotope": "229Th", "quadrupole_coupling_size_MHz": 1442, "highest_NQR_line_MHz": 432}, "Au1": {"Vzz_1e21_V_per_m2": 15.7, "asymmetry": 0.0, "Vzz_axis": "along c (towards a neighbouring Au)", "isotope": "197Au", "quadrupole_coupling_size_MHz": 208, "highest_NQR_line_MHz": 104}, "Au2": {"Vzz_1e21_V_per_m2": 1.93, "asymmetry": 0.0, "Vzz_axis": "along c (towards a neighbouring Au)", "isotope": "197Au", "quadrupole_coupling_size_MHz": 25.5, "highest_NQR_line_MHz": 12.7}, "Au3": {"Vzz_1e21_V_per_m2": 19.6, "asymmetry": 0.24, "Vzz_axis": "towards a neighbouring Th", "isotope": "197Au", "quadrupole_coupling_size_MHz": 260, "highest_NQR_line_MHz": 131}}}, "structure": {"cell": {"a": 13.795, "c": 6.293}, "sites": [["Th", "18f", 0.0455, 0.2108, 0.2384], ["Au", "3a", 0, 0, 0], ["Au", "3b", 0, 0, 0.5], ["Au", "18f", 0.0551, 0.447, 0.376]], "relaxed_in": "r²SCAN", "starting_structure": "a calculated one from the Materials Project"}, "ground_state": {"method": "r²SCAN", "program": "dft", "energy_above_hull_meV_per_atom": 0, "magnetic_order": "none"}, "notes_on_the_results": {"notes": ["At Au2, a coarser mesh of k-points changes the gradient by 5%.", "By Löwdin's projections in the DFT code, Au1's d orbitals hold 9.46 electrons, and dxy + dx²−y² − (dxz + dyz)/2 − dz² is −0.05, with z along the axis of Vzz; Au2's d orbitals hold 9.53 electrons, and dxy + dx²−y² − (dxz + dyz)/2 − dz² is −0.02, with z along the axis of Vzz; Au3's d orbitals hold 9.49 electrons, and dxy + dx²−y² − (dxz + dyz)/2 − dz² is +0.02, with z along the axis of Vzz. These counts move charge from anions to cations, so they compare only between sites with like neighbours, and to about 0.03 electron. A positive imbalance makes Vzz more positive, but uneven p orbitals, which aren't counted, often outweigh it.", "The gradient at Au1, Au2 and Au3 is less sure than the known error says. Those of linear gold(I) were 11 to 38% too small, and those of square-planar gold(III) up to 1.9 mm/s off, most of all where the measured one is near zero.", "At Th, a coarser mesh of k-points may change the gradient by up to a quarter, or by 0.04 × 10²¹ V/m² where it is small."]}, "run_times": {"this_property": ["r²SCAN single point with electric field gradients (14 atoms, 640 k-points): 74 s on 16 vCPUs (Intel Xeon).", "r²SCAN single point with electric field gradients on a coarser k-mesh as a check (14 atoms, 320 k-points): 2.5 min on 4 vCPUs (Intel Xeon).", "r²SCAN single point (14 atoms, 320 k-points): 27 s on 16 vCPUs (AMD EPYC).", "Together these used 37 vCPU-minutes."]}}